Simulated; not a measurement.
{"property": "capture of carriers at a defect's level", "host": "monoclinic ZrO₂", "formula": "ZrO2", "space_group": "P2_1/c", "defect": "Os on a site of Zr", "symbol": "Os_Zr", "level": "(-1/-2)", "series": ["Capture at the levels of Os_Zr in monoclinic ZrO₂", "Capture at the (-1/-2) level of Os_Zr in monoclinic ZrO₂, alone and with a neighbouring defect", "Capture at the (-1/-2) level of defects on a site of Zr in monoclinic ZrO₂", "Capture at the (-1/-2) level of Os on a cation's site, in several hosts"], "method": "Every value is calculated by DFT, and not measured, in our plane-wave PAW DFT code. Each is under its method's name: the screened hybrid HSE06; DD-r²SCAN, which is r²SCAN with a share of 1/ε∞ = 0.206 of unscreened exact exchange; the middle-range hybrid HISS; or plain r²SCAN, whose gap is too narrow. The cell has 144 sites, on r²SCAN's lattice, with one mean-value k-point and smooth cutoffs centred on 510 eV (HSE06 and HISS) and 540 eV (DD-r²SCAN and r²SCAN). Each charge's start came from a search of many sites, shapes and spins in r²SCAN and HSE06. HSE06 relaxed those starts. To find two states that a downhill path joins, one charge's structure is then given the other charge and relaxed. Each method relaxed both states at those spins, and followed each along the line through the minima, with closed shells kept unpolarised. Lower electronic states were searched for at both minima's structures, and not at the other points. The points take a looser SCF tolerance than the default, which moved a test's energy by under 0.2 meV. Where the carrier leaves its orbital on the defect, the difference of the two curves is extended as a straight line. Levels have Kumagai and Oba's correction (Phys. Rev. B 89, 195205), and count from that method's own band edges. The ions beyond the cell are added, as a second vibration that a point charge displaces, to the relaxation energies, Huang–Rhys factors, light, barriers and cross-sections. Cross-sections follow Alkauskas, Yan and Van de Walle (Phys. Rev. B 90, 075202), on each method's anharmonic curves. All take HSE06's electron–phonon coupling with the bands within 26 meV of the edge, uncorrected for the cell's charge, and a point charge's Sommerfeld factor at HSE06's harmonic mean mass. That analysis is by our own code. There is no spin–orbit coupling, dispersion term, vibrational entropy or narrowing of the gap by vibrations.", "lab_check": {"result": "This kind missed most of the marks that were set before it was compared with measurements. Only its levels passed. The figures are HSE06's, mostly for Si, Ge and GaN, and no gate oxide or silicon nitride was checked.", "levels": "Passed in HSE06 and DD-r²SCAN, and missed in the other two. 55 of 57 were found, and missed by 0.13 eV on average (10% of the gap), and by up to 0.67. DD-r²SCAN's missed by 0.13, HISS's by 0.18 and r²SCAN's by 0.28. Differences within a host missed by 0.14 eV, which is 90% of their mean size, though those over 0.2 eV had the right sign in 93% of pairs. The only three in oxides (Ga₂O₃ and ZnO) were all about 0.4 eV too shallow (34 to 71% of their depth). HSE06's gaps of GaN and AlN are 8% too narrow, and the other hybrids' 5 to 16% too wide. Oxides' gaps may be further off.", "relaxation_energies": "Missed. 20 were too large by 0.17 eV on average (53% of the measured mean), as an offset and not a factor, and the other hybrids' were larger still. In GaN about 0.07 eV of that comes from how the measured ones are defined. Changes within a host were good to 28%, and those over 0.1 eV had the right sign in 96% of pairs. Ten phonon energies were 37% too low, largely as they leave out the ions beyond the cell.", "light": "Missed. All 16 energies were too low, by 0.45 eV on average (17%; DD-r²SCAN's missed by 12% and HISS's by 11%) and by up to 1.3 in ZnO, though changes over 0.2 eV within a host all had the right sign. Ten widths in GaN were within 11% on average, but their order was unreliable.", "cross_sections": "Missed badly. 30 of 44 got a value. The 16 that release under three times their relaxation energy were off by a median factor of 10, and by up to 10⁵. The other 14 were off by a median factor of about 6,000, and by up to 10¹⁰ or more, nearly all too low, as were all 7 at attractive centres.", "barriers": "Missed. The cross-sections' own had a value for only 11, which missed by 0.02 eV on average, or as much as their size. Of the 16 classical barriers on the curves, 8 were under 0.1 eV, and the rest were 0.12 to 2.3 eV. So a high barrier or a small cross-section here doesn't show that the real capture is slow."}, "known_error": "A random sample, of 69 levels of 25 defects, was repeated in HSE06 in a cell about twice as large, at one k-point. In gaps over 2 eV the levels moved by 0.3% of the gap on average, the relaxation energies by 1.5% of their mean and the barriers by 5% of theirs. In narrower gaps those were 1.3%, 7% and 27%, the last mostly in a few cases. Cross-sections typically moved under twofold, but at worst by over 10⁵ (in Ge). By the later, fuller set of those repeats, about one in nine distances between the minima, and one in seven Huang–Rhys factors, moved by 10% or more. Searching 26 crossings in all coordinates changed their barriers by about 20% of their mean, and lowered 5 by over 0.1 eV. In a small cell, VASP's HSE06 repeated 172 sums of the two relaxation energies to 0.3% of their mean in the wider gaps, and to 0.5% in the narrower. In one more it ended in another electronic state, and was 55% higher. A barrier that rests on an extended curve is rough. Searching 47 defects again, with three times the random moves, found a state that was over 0.1 eV lower at 5 of their 154 stable charges (3%), all in oxides.", "definitions": "Q is the mass-weighted distance along the straight line from the higher charge's minimum (x = 0) to the lower's (x = 1). A charge's relaxation energy is its energy at the other's structure above its own minimum. Its phonon energy is from the cell's curvature along Q about that minimum, and its Huang–Rhys factor counts the phonons in its relaxation. A barrier on the curves is the least classical energy at which the two states meet, with the carrier at its band's edge. Tunnelling or a crossing off the line can make a real activation energy far lower, and a repulsive centre's field adds to it. Marcus's is (released − λ)²/4λ, for the mean relaxation energy λ, where the two are within twofold. A capture is inverted if it releases more than the final charge's relaxation energy. Light's energies are vertical ones, between the level and that band's edge. They're given where they lie in the gap and both charges keep the carrier on the defect, and don't show that it glows. A width is at half height, for a Gaussian. It takes one vibration along the line for all those in the cell, and so is narrower than they would give wherever soft and stiff ones both take part. A cross-section is for direct capture by many phonons alone, into one final structure, and is the coefficient over √(3kT/m), with the density-of-states mass. It leaves out capture through excited or hydrogen-like states, other vibrations, Auger capture and light, so a real one can be far larger. The carrier is taken to be in its band, though many oxides trap holes by themselves. A host's atom between the sites, with an empty site beside it, has sometimes just swung aside by about 1 Å, with its bonds whole. A small v is a vacancy.", "notes_with_values_in_HSE06_unless_they_name_another_method": ["In this host HSE06 traps a hole with no defect, about 0.18 eV from its band's edge. So a defect binds one only by as much as its level is deeper than that.", "Some of these results are doubtful; see the notes after them."], "band_gap_eV": {"HSE06": 5.29, "DD-r²SCAN": 6.01, "HISS": 6.14, "r²SCAN": 4.15}, "level_above_valence_band_eV": {"HSE06": 4.41, "DD-r²SCAN": 4.9, "HISS": 5.23, "r²SCAN": 3.62}, "distance_between_the_minima_u½Å": {"HSE06": 4.1, "DD-r²SCAN": 3.89, "HISS": 3.35, "r²SCAN": 4.19}, "longest_move_of_an_atom_Å": {"HSE06": 0.26, "DD-r²SCAN": 0.24, "HISS": 0.19, "r²SCAN": 0.25}, "part_of_each_relaxation_energy_from_ions_beyond_the_cell_eV": 0.27, "states": [{"charge": -1, "net_spin_μB": 1, "structure_in_HSE06": "One Os lies on a 7-fold site of Zr, with 6 O at 2.01 to 2.21 Å.", "relaxation_energy_eV": {"HSE06": 1.13, "DD-r²SCAN": 1.18, "HISS": 1.23, "r²SCAN": 1.0}, "phonon_energy_meV": {"HSE06": 27, "DD-r²SCAN": 27, "HISS": 30, "r²SCAN": 25}, "Huang_Rhys_factor": {"HSE06": 35.0, "DD-r²SCAN": 36.0, "HISS": 35.0, "r²SCAN": 32.0}}, {"charge": -2, "net_spin_μB": 0, "structure_in_HSE06": "One Os lies 0.40 Å from a 7-fold site of Zr, with 6 O at 2.02 to 2.33 Å and 1 Zr at 2.77 Å.", "relaxation_energy_eV": {"HSE06": 0.97, "DD-r²SCAN": 0.97, "HISS": 0.99, "r²SCAN": 0.87}, "phonon_energy_meV": {"HSE06": 23, "DD-r²SCAN": 23, "HISS": 25, "r²SCAN": 21}, "Huang_Rhys_factor": {"HSE06": 34.0, "DD-r²SCAN": 34.0, "HISS": 32.0, "r²SCAN": 32.0}}], "electron_capture": {"reaction": "Os_Zr(-1) + e⁻ → Os_Zr(-2)", "centre": "repulsive", "energy_released_eV": {"HSE06": 0.88, "DD-r²SCAN": 1.11, "HISS": 0.91, "r²SCAN": 0.53}, "barrier_on_the_curves_eV": {"HSE06": 0.0, "DD-r²SCAN": 0.01, "HISS": 0.0, "r²SCAN": 0.05}, "Marcus's_barrier_eV": {"HSE06": 0.01, "DD-r²SCAN": 0.0, "HISS": 0.01, "r²SCAN": 0.04}, "emitted_light_eV": {"DD-r²SCAN": 0.14}, "absorbed_light_that_frees_the_carrier_eV": {"HSE06": 2.0, "DD-r²SCAN": 2.29, "HISS": 2.13, "r²SCAN": 1.53}, "no_cross_section": "No usable electron–phonon coupling was obtained."}, "hole_capture": {"reaction": "Os_Zr(-2) + h⁺ → Os_Zr(-1)", "centre": "attractive", "energy_released_eV": {"HSE06": 4.41, "DD-r²SCAN": 4.9, "HISS": 5.23, "r²SCAN": 3.62}, "barrier_rests_on_an_extended_curve_in": "HSE06, DD-r²SCAN, HISS and r²SCAN", "barrier_on_the_curves_eV": {"HSE06": "over 2.5", "DD-r²SCAN": "over 2.5", "HISS": "over 2.5"}, "Marcus's_barrier_eV": {"HSE06": "over 2.5", "DD-r²SCAN": "over 2.5", "HISS": "over 2.5", "r²SCAN": 1.93}, "emitted_light_eV": {"HSE06": 3.29, "DD-r²SCAN": 3.72, "HISS": 4.0, "r²SCAN": 2.62}, "absorbed_light_that_frees_the_carrier_eV": {"DD-r²SCAN": 5.87}, "doubts_on_the_cross_section": "In HSE06 the capture releases over three times its relaxation energy, where one vibration gives far too little, and other routes usually take over. An attractive centre often captures much faster through its hydrogen-like states.", "direct_multiphonon_cross_section_at_300_K_cm²": {"HSE06": "under 1e-24", "DD-r²SCAN": "under 1e-24", "HISS": "under 1e-24", "r²SCAN": "under 1e-24"}, "in_HSE06": {"coupling_eV_per_u½Å": 0.0046, "coupling_taken_at": "Os_Zr(-1)", "Sommerfeld_factor_at_300_K": 26.0}}, "agreement_between_methods": {"the_level_lies": {"in the gap's upper half": "HSE06, DD-r²SCAN, HISS and r²SCAN"}, "the_lower_barrier_on_the_curves_is": {"the electron's": "HSE06, DD-r²SCAN, HISS and r²SCAN"}, "the_electron's_capture_is": {"not inverted": "HSE06, HISS and r²SCAN", "inverted": "DD-r²SCAN"}, "the_hole's_capture_is": {"inverted": "HSE06, DD-r²SCAN, HISS and r²SCAN"}, "range_of_λ_among_the_hybrids_as_percent_of_its_mean": 6}, "atoms_in_HSE06": {"orbital_that_takes_the_carrier": "By Löwdin's projections at x = 0.5 and one k-point, which can make like atoms differ, it has 76% on Os1 (mostly d), and 1% on the half of the atoms that is furthest from the defect.", "bonds_and_near_distances_that_change_most_Å_from_-1_to_-2": ["Zr1–Os1 3.186 → 2.768", "Zr1–O10 2.242 → 2.474", "O9–Zr1 2.157 → 2.335", "O8–Zr1 2.147 → 2.280", "O6–Os1 2.211 → 2.335", "Zr1–O1 2.153 → 2.071"], "columns": "atom | place at x = 0, in Å from the defect's middle | move to x = 1, in Å | moments at x = 0 and 1, in μB | Bader charges likewise", "nearest_atoms": ["Os1 | 0.00 0.00 0.00 | -0.09 0.00 -0.15 | 0.82 0.00 | 1.68 1.29", "O1 | -1.71 1.04 -0.09 | -0.07 0.06 0.15 | 0.04 0.00 | -1.25 -1.25", "O2 | -0.76 -0.81 -1.68 | -0.02 -0.19 -0.10 | 0.03 0.00 | -1.25 -1.25", "O3 | -1.11 -1.55 0.93 | -0.01 -0.01 -0.03 | 0.00 0.00 | -1.27 -1.27", "O4 | 1.12 1.49 -1.03 | 0.00 0.04 -0.02 | 0.00 0.00 | -1.32 -1.33", "O5 | 1.63 -1.19 -0.76 | 0.02 -0.03 -0.02 | 0.02 0.00 | -1.33 -1.35", "O6 | 0.71 1.32 1.62 | 0.00 0.00 -0.01 | 0.01 0.00 | -1.33 -1.34", "O7 | 1.32 -1.29 2.02 | 0.03 -0.03 0.04 | 0.04 0.00 | -1.34 -1.34", "Zr1 | -2.47 0.35 -1.98 | 0.19 -0.01 0.18 | 0.01 0.00 | 2.73 2.61", "O8 | -4.02 1.47 -1.01 | -0.05 0.01 0.04 | 0.00 0.00 | -1.39 -1.40", "O9 | -3.12 -1.15 -3.38 | 0.01 -0.01 0.00 | 0.00 0.00 | -1.39 -1.39", "O10 | -3.58 1.39 -3.63 | 0.01 0.02 0.01 | 0.00 0.00 | -1.39 -1.39"]}, "curves_in_HSE06": {"columns": "x | Q in u½Å | the cell's energy in eV above its own minimum, of Os_Zr(-1) | of Os_Zr(-2). Brackets mark a point that the curve leaves out, as one charge's electrons are changing their state there or before it, and a dash one that wasn't obtained.", "points": ["-1.23 | -5.06 | 2.615 | (4.278)", "-0.93 | -3.80 | 1.414 | 2.938", "-0.62 | -2.56 | 0.617 | 1.925", "-0.33 | -1.34 | 0.161 | 1.217", "0.00 | 0.00 | 0.000 | 0.701", "0.25 | 1.03 | 0.085 | 0.420", "0.50 | 2.05 | 0.314 | 0.205", "0.75 | 3.08 | (0.570) | 0.057", "1.00 | 4.10 | (0.858) | 0.000", "1.40 | 5.75 | (1.630) | 0.194", "1.69 | 6.92 | (2.497) | 0.639", "1.98 | 8.10 | (3.730) | 1.439", "2.25 | 9.24 | (5.355) | 2.645"]}, "host_crystal": {"primitive_cell_Å": ["5.1534 0.0000 -0.0098", "0.0000 5.2249 0.0000", "-0.8617 0.0000 5.2606"], "supercell_matrix": [[-1, -2, -1], [1, -2, 1], [-2, 1, 1]], "nearest_image_Å": 12.5, "means_over_directions_in_r²SCAN": {"optical_permittivity": 4.86, "static_permittivity": 20.1, "mean_longitudinal_optical_phonon_meV": 87}, "masses_of_one_band_and_valley_in_HSE06": {"electron": {"density_of_states": 3.1, "harmonic_mean": 1.4}, "hole": {"density_of_states": 3.3, "harmonic_mean": 2.6}}}, "notes_on_the_results": {"notes_with_values_in_HSE06_unless_they_name_another_method": ["In HSE06, DD-r²SCAN, HISS and r²SCAN the carrier changes its orbital on the defect between the minima. The curves keep to one orbital, so barriers beyond that change are less sure."]}, "run_times": ["HSE06 relaxation and search for lower electronic states in our DFT code, 3 runs (144 atoms): 32 to 58 s each on one H100.", "HSE06 in our DFT code: both charges' relaxations, the points of both curves, and the searches for lower electronic states (144 atoms): 311 s on one H100.", "HSE06 relaxation of the perfect supercell, and band edges in the primitive cell, in our DFT code (144 atoms): 16 s on one H200.", "HSE06 electron–phonon couplings with the band edges in our DFT code (144 atoms): 143 s on one H100.", "DD-r²SCAN in our DFT code: both charges' relaxations, the points of both curves, and the searches for lower electronic states (144 atoms): 367 s on one H100.", "DD-r²SCAN relaxation of the perfect supercell, and band edges in the primitive cell, in our DFT code (144 atoms): 24 s on one H200.", "HISS in our DFT code: both charges' relaxations, the points of both curves, and the searches for lower electronic states (144 atoms): 390 s on one H100.", "HISS relaxation of the perfect supercell, and band edges in the primitive cell, in our DFT code (144 atoms): 33 s on one H200.", "r²SCAN in our DFT code: both charges' relaxations, the points of both curves, and the searches for lower electronic states (144 atoms): 1,818 s on 32 vCPUs (Intel Xeon).", "r²SCAN relaxation of the perfect supercell, and band edges in the primitive cell, in our DFT code (144 atoms): 12 s on 32 vCPUs (AMD EPYC)."]}